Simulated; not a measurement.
{"formula": "Nb2SnC", "space_group": "P6_3/mmc", "property": "the elastic constants, and the bulk, shear and Young's moduli", "method": {"name": "small strains, starting from the crystal as relaxed in r²SCAN+D3", "program": "our DFT code", "run_in": "r²SCAN+D3", "as_run": ["Our DFT code strained the relaxed crystal, in r²SCAN+D3."], "in_general": "The cell is strained slightly along each independent direction, its atoms are relaxed, and the elastic constants are read from the stresses, in the ground state's own method and magnetic order. The moduli are Hill's means for a dense polycrystal at 0 K. They say how a perfect crystal gives at first, and nothing of when it yields or breaks. Our DFT code, VASP or ABINIT gives the forces and stresses, and our own scripts fit the constants to them. Outside our DFT code they also relax the atoms, and they correct VASP's stress for its cutoff."}, "notes": ["Our DFT code strained the relaxed crystal, in r²SCAN+D3."], "values": {"bulk_modulus_in_GPa": 178, "shear_modulus_in_GPa": 88, "Young's_modulus_in_GPa": 227}, "structure": {"cell": {"a": 3.247, "c": 13.735}, "sites": [["Nb", "4f", "1/3", "2/3", 0.583], ["Sn", "2c", "1/3", "2/3", 0.25], ["C", "2a", 0, 0, 0]], "relaxed_in": "r²SCAN+D3", "starting_structure": "a calculated one from the Materials Project"}, "notes_on_the_results": {"notes": ["Elastic constants in GPa (atoms relaxed under strains of about 2%, x along a and y in the plane of a and b): C₁₁ = 272, C₁₂ = 108, C₁₃ = 142, C₃₃ = 281, C₄₄ = 113.", "A polycrystal, by Hill's mean: bulk modulus 178 GPa, shear modulus 88.0 GPa, Young's modulus 227 GPa, Poisson's ratio 0.29."]}, "run_times": {"this_calculation": ["Our DFT code, r²SCAN+D3 relaxation in a fixed cell for the elastic constants, 4 runs (8 atoms, 2,205 k-points): from 13 s (3 steps) to 66 s (5 steps) on 16 vCPUs (AMD EPYC), summing to 2.6 min."]}}